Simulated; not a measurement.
{"formula": "Y2O2S", "space_group": "P-3m1", "property": "point defect", "of": {"defect": "O vacancy"}, "method": {"name": "DD-RSH-CAM supercell at one k-point, with the atoms held where r²SCAN left them after a search in PBEsol, and corrected for its size", "program": "VASP 6.6.1, with our DFT code for the band gap and the permittivities, and pydefect 0.10.1 for the correction", "known_error": "Seven anion vacancies' levels were 0.2 eV from measured ones on average."}, "notes": ["Charges from +2 to −4 were calculated, in a supercell of 60 atoms whose images lie 10.1 Å apart. There, at one mean-value k-point, away from Γ, VASP relaxed 17 defect structures with PBEsol, and then, with r²SCAN, the best at each charge that the defect held. A relaxation stops, often at its first step in the second functional, once it is predicted to gain under 4 meV more in the first or 8 meV in the second, and that gain is counted. One that runs out of steps may have up to 50 meV left. The size correction (after Kumagai and Oba) uses a static permittivity of 13.1 to 13.6 by axis.", "Each charge's spin was chosen at a k-point that splits degenerate levels, and in PBEsol unless another came close there, so a higher one may be the true one.", "The remaining notes are on the crystal's structure and ground state.", "The gap in r²SCAN is typically 20 to 30% too narrow, by our tests."], "caution": "Some of these results are doubtful; see the notes after them.", "structure": {"cell": {"a": 3.792, "c": 6.6}, "sites": [["Y", "2d", "1/3", "2/3", 0.2831], ["O", "2d", "1/3", "2/3", 0.6292], ["S", "1a", 0, 0, 0]], "relaxed_in": "r²SCAN", "starting_structure": "a calculated one from the Materials Project"}, "values": {"host_band_gap_eV": 4.88, "stable_charges": [2, 1, 0, -1, -2], "transition_levels": [{"charges": "+2/+1", "above_valence_band_eV": 2.51, "below_conduction_band_eV": 2.37}, {"charges": "+1/0", "above_valence_band_eV": 3.33, "below_conduction_band_eV": 1.56}, {"charges": "0/-1", "above_valence_band_eV": 4.44, "below_conduction_band_eV": 0.44}, {"charges": "-1/-2", "above_valence_band_eV": 4.6, "below_conduction_band_eV": 0.28}]}, "ground_state": {"method": "r²SCAN", "program": "our DFT code", "energy_above_hull_meV_per_atom": 0, "magnetic_order": "none"}, "notes_on_the_results": {"notes": ["VASP then ran DD-RSH-CAM on seven of the defect's structures and on the perfect cell, with the atoms held. Those are the states that were stable in r²SCAN or might become so, and the hybrid hasn't tested any other charge. The valence-band top is the perfect cell's highest level, moved by r²SCAN's step from its k-point to the true top, and the gap of 4.9 eV is DD-RSH-CAM's by our DFT code. DD-RSH-CAM's share of exact exchange falls from 100% at short range to 21% at long range, which is the inverse of the crystal's electronic permittivity, and is half way between at 0.3 Å.", "As the Fermi level rises through the gap, the defect's charge goes from +2 to +1, then 0, then −1, then −2. (+2/+1) lies 2.51 eV above the valence-band top and 2.37 eV below the conduction-band bottom. (+1/0) lies 3.33 eV above the valence-band top and 1.56 eV below the conduction-band bottom. (0/−1) lies 4.44 eV above the valence-band top and 0.44 eV below the conduction-band bottom. (−1/−2) lies 4.60 eV above the valence-band top and 0.28 eV below the conduction-band bottom.", "Counting from the valence-band top, the study from r²SCAN's energies, in HSE06's gap of 4.1 eV, has (+2/+1) at 2.04 eV; (+1/0) at 2.88 eV; (0/−1) at 3.95 eV; (−1/−2) at 4.13 eV. That puts (+2/+1) 2.10 eV, (+1/0) 1.26 eV, (0/−1) 0.19 eV and (−1/−2) 0.01 eV below HSE06's conduction-band bottom.", "At a charge of +2, its 4 nearest Y (at first 2.27 Å away) move about 0.25 Å outwards. At a charge of +1, with one unpaired electron and 82% of the atoms' spin on four Y, its 4 nearest Y (at first 2.27 Å away) move about 0.15 Å outwards. At a charge of 0, its 4 nearest Y (at first 2.27 Å away) move about 0.05 Å outwards. At a charge of −1, with one unpaired electron and 54% of the atoms' spin on four Y, its 4 nearest Y (at first 2.27 Å away) move by under 0.05 Å on average. At a charge of −2, with two unpaired electrons and 55% of the atoms' spin on four Y, its 4 nearest Y (at first 2.27 Å away) move by under 0.05 Å on average.", "That near the conduction-band bottom, and at so high a charge, (−1/−2) may not lie in the gap at all, given the error of the correction for the cell's size.", "In r²SCAN another spin lay about as low at a charge of −2. The hybrid wasn't run with that spin, so such a charge may be more stable than it seems here.", "The charge −1 is stable by only 0.08 eV, which is within this method's error, so it may not be stable at all. In our tests on nine oxides of Zn, Cd or main-group metals, DD-RSH-CAM's gap was always wider than the measured one, by 0.7 eV on average. So this gap may be too wide, and levels may lie nearer one edge or both than is given."]}, "run_times": {"this_property": ["Our DFT code, r²SCAN DFPT permittivity and Born charges with their ground state (5 atoms, 144 k-points, further k-points of its own for the field's response): 10 s on 4 vCPUs (AMD EPYC).", "Our DFT code, RPA@r²SCAN dielectric matrix at one q-point with its ground state (5 atoms, 9 k-points, 738 empty bands, 150 eV screening cutoff): 6 s on 4 vCPUs (AMD EPYC).", "Our DFT code, DD-RSH-CAM single point (5 atoms, 75 k-points): 9 s on 16 vCPUs (AMD EPYC).", "Our DFT code, DD-RSH-CAM's screened stand-in single point with band energies (5 atoms, 75 k-points, bands at 3 k-points): 13 s on 16 vCPUs (AMD EPYC).", "Our DFT code, r²SCAN single point (5 atoms, 144 k-points): 5 s on 4 vCPUs (Intel Xeon).", "Our DFT code, HSE06 single point with band energies (5 atoms, 75 k-points, bands at 3 k-points): 10 s on 16 vCPUs (AMD EPYC).", "Our DFT code, r²SCAN single point with band energies (5 atoms, 288 k-points, bands at 4 k-points): 6 s on 4 vCPUs (AMD EPYC).", "Our DFT code, r²SCAN DFPT Γ-point phonons, permittivity and Born charges with their ground state (5 atoms, 144 k-points, further k-points of its own for the field's response): 19 s on 4 vCPUs (AMD EPYC).", "pydefect, finite-size charge corrections, 28 runs: 2 to 3 s each on 4 vCPUs, summing to 62 s.", "Its runs, timed or not, include those on the perfect crystal, and the semilocal search for the defect's structures."]}}